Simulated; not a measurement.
{"material": "amorphous SiO₂/largely crystalline HfO₂ with an oxide layer of Zr", "family": "dipole layers between amorphous silica and largely crystalline hafnia", "design": {"dopant": "Zr", "codopant": null, "share": 50}, "added_cations_1e14_per_cm2": {"Zr": 7.26}, "method": "Learned potentials made this structure. NEP89 quenched the two films, and PET-MAD relaxed them, and then, with every mass set to 25 u, melted the middle of the stack at 5000 K, held it at 3200 K for 4.5 ps, cooled it to 1400 K in 9 ps and then to 100 K, and relaxed it. r²SCAN at 500 eV (PAW, Γ point, dipole correction) then relaxed it for up to 12 steps, towards 0.12 eV/Å. Atoms tagged 0 stayed where the potentials put them, and those tagged 2 moved as one body. The undoped stacks' and crystalline oxides' values were calculated beforehand in the DFT code, with the same PAW files. A threshold shift is the vacuum step of a blank, which is the same stack with a layer of HfO₂, less this stack's.", "check_against_measurements": "This method missed its check: for six elements, differences between mean shifts were 0.32 V off, where 0.25 was allowed and predicting no change gives 0.44. That supports a large change's direction, and not its size. The other quantities are unchecked. No measured shift was compared for Zr.", "limits": "There is no silicon channel, gate metal or fixed charge, and the layer was put at the interface by hand. The potentials have no explicit long-range electrostatics. PET-MAD's energies favour large dipoles more than r²SCAN's do, so it probably exaggerates differences between layers. The slab's free faces can set its gap. The melt's height is fixed by an assumed volume for each oxide, which the added thickness mostly repeats.", "note": "This is one small glass. Its step scatters from glass to glass by 0.6 to 1.2 V, depending on the layer, so only the mean of many is a prediction. A state's shares are as the DFT code divides it among the atoms, and another division would give other shares.", "zero_of_the_shifts": "The blank only adds HfO₂ to HfO₂, which should shift nothing, yet its vacuum step lies 0.26 ± 0.05 V from that of the stack with no layer, for an unknown cause. So the zero of these shifts is unsure by about that much, and those from the blank were mostly more negative than the measured ones. This layer's mean shift is negative from the blank and positive from the stack with no layer, so the calculation doesn't show which way it moves a threshold.", "threshold_shift_of_all_cells_V": {"mean": -0.075, "standard_error": 0.065, "cells": 125, "mean_from_the_stack_with_no_layer": 0.199}, "r2SCAN": {"vacuum_step_hafnia_less_silica_eV": -1.554, "slab_gap_eV": 4.099, "highest_filled_state_shares": {"Si": 0.0, "O": 0.95, "Hf": 0.04, "Zr": 0.01}, "lowest_empty_state_shares": {"Si": 0.0, "O": 0.35, "Hf": 0.19, "Zr": 0.46}, "threshold_shift_V": 0.703, "largest_force_left_eV_per_angstrom": 0.765, "dopants": {"Zr": {"effective_coordination_number": 5.01, "oxygen_bond_angstrom": 2.061, "share_of_its_oxygens_on_Si": 0.27, "share_of_its_oxygens_on_Hf": 0.63}}, "Si_O_Si_bridges": 43, "oxygens_on_one_Si": 10, "O_O_bonds": 0}, "structure_from_the_learned_potentials": {"cell_angstrom": [10.5, 10.5, 29.0], "elements": "Si O Si O O O O O O Si O O O O Si Si O Si O Si O O O O Si O Si Si O O Si O O Si Si Si O O O Si O Si O O O Si Si Si Si O O O O O O O O O O O Si Si O O Si O O Si O O O O O O O Hf Hf O O Hf O O O Hf O O Hf O Hf O O Hf O Hf O O Hf Hf O O Hf O O Hf O O O O Hf Hf Hf O O O O O Hf O Hf O O O O O O O O Hf Hf O O O Hf Hf Hf O O O O O O Hf Hf O O O O Zr Zr O O O O O O Zr Zr O O Zr O O O Zr Zr Zr O O", "tags": "000101000011010100011110011110011111011001010010000110010001110111100011112121111121212121212111112212112121222211122122222112111221221212221222111111111111111111111111", "positions_angstrom": [[9.522, 5.212, 6.378], [1.116, 10.161, 7.588], [8.882, 2.516, 6.371], [1.376, 0.533, 13.509], [2.77, 6.05, 5.545], [8.086, 3.18, 12.22], [8.828, 3.955, 5.594], [6.67, 3.954, 8.944], [2.35, 8.626, 5.663], [1.227, 9.735, 5.999], [5.646, 4.144, 13.742], [1.225, 5.554, 12.75], [7.623, 1.512, 6.104], [4.19, 8.395, 9.926], [9.323, 7.994, 6.318], [3.364, 4.438, 9.121], [2.025, 3.406, 5.283], [4.542, 7.228, 8.828], [2.175, 1.933, 7.334], [2.853, 9.331, 10.086], [8.303, 0.921, 10.743], [0.794, 1.758, 9.553], [2.416, 2.052, 11.58], [5.944, 7.46, 8.01], [6.15, 8.318, 6.63], [5.143, 9.078, 12.542], [0.101, 6.508, 12.041], [10.499, 8.052, 9.379], [2.942, 0.211, 9.223], [8.635, 5.38, 7.746], [1.447, 2.0, 5.876], [6.966, 9.22, 10.442], [6.069, 2.147, 10.89], [6.551, 8.537, 11.88], [9.261, 4.085, 11.623], [1.343, 2.83, 10.679], [1.71, 0.561, 5.156], [4.246, 3.128, 9.393], [7.639, 8.921, 13.031], [3.375, 7.465, 6.114], [9.518, 6.581, 5.535], [7.37, 1.778, 11.795], [7.717, 8.217, 6.21], [4.25, 5.768, 9.494], [3.365, 7.484, 7.739], [2.111, 4.739, 6.259], [2.645, 0.729, 12.492], [8.258, 4.146, 8.721], [6.875, 0.624, 7.27], [3.033, 4.495, 7.555], [9.944, 7.774, 7.824], [1.257, 10.398, 16.185], [0.146, 3.247, 11.687], [5.924, 9.937, 6.722], [8.842, 2.826, 7.969], [9.56, 9.26, 9.921], [4.935, 7.755, 5.658], [0.576, 4.932, 6.758], [10.242, 9.147, 5.629], [1.547, 8.5, 9.599], [8.199, 10.099, 9.774], [5.767, 2.666, 9.382], [5.98, 1.523, 8.262], [10.422, 6.776, 10.416], [4.61, 8.855, 14.063], [9.015, 4.371, 10.079], [6.431, 6.912, 11.862], [1.67, 0.915, 8.486], [10.326, 1.927, 5.999], [8.086, 10.448, 8.115], [2.011, 4.153, 9.99], [2.681, 9.866, 11.606], [0.572, 4.663, 16.628], [5.033, 6.366, 20.214], [1.484, 4.756, 23.84], [0.955, 8.809, 14.344], [8.49, 6.201, 22.31], [6.552, 0.489, 18.215], [5.035, 5.16, 16.445], [1.502, 10.484, 18.223], [10.086, 6.772, 18.104], [1.322, 6.494, 20.188], [6.733, 2.365, 21.834], [6.635, 2.034, 19.601], [1.478, 2.312, 23.777], [7.787, 6.637, 14.753], [3.233, 3.608, 23.416], [2.306, 6.266, 15.268], [6.734, 3.615, 23.42], [10.396, 1.59, 17.936], [4.988, 10.006, 23.836], [3.434, 2.387, 19.64], [10.231, 7.608, 21.819], [3.407, 7.627, 19.648], [8.591, 1.384, 20.024], [4.976, 7.256, 14.476], [9.944, 7.889, 19.734], [4.895, 10.461, 17.12], [6.738, 10.335, 22.023], [8.49, 10.013, 23.834], [6.364, 4.813, 17.79], [3.238, 5.079, 22.024], [8.15, 9.034, 19.463], [6.634, 7.719, 19.733], [10.234, 10.334, 22.013], [1.832, 3.643, 19.38], [3.232, 2.358, 21.828], [10.401, 7.644, 15.523], [4.988, 0.949, 22.314], [10.238, 8.862, 23.402], [1.485, 0.946, 22.302], [10.226, 2.362, 21.823], [2.694, 3.331, 14.663], [10.233, 9.51, 18.406], [5.132, 3.477, 19.111], [8.486, 2.32, 23.786], [4.988, 6.197, 22.313], [5.026, 1.669, 16.068], [3.239, 8.86, 23.406], [6.748, 7.613, 21.828], [3.241, 7.606, 21.824], [3.24, 10.331, 22.016], [4.982, 4.758, 23.844], [9.861, 4.122, 18.834], [8.465, 6.586, 20.27], [1.487, 7.565, 23.772], [4.938, 1.152, 20.273], [10.45, 2.503, 19.754], [1.085, 5.37, 18.465], [8.497, 7.569, 23.785], [6.737, 5.086, 22.031], [2.933, 6.315, 18.094], [8.485, 0.953, 22.308], [1.487, 6.192, 22.306], [3.835, 6.8, 16.275], [4.98, 2.315, 23.79], [8.116, 4.976, 16.614], [4.993, 7.566, 23.783], [8.487, 4.763, 23.841], [10.236, 5.08, 22.02], [9.716, 10.077, 14.313], [6.743, 8.863, 23.412], [10.233, 3.609, 23.412], [1.488, 10.006, 23.827], [7.499, 3.079, 18.1], [6.861, 6.737, 17.988], [3.347, 0.994, 18.106], [1.304, 4.687, 14.597], [0.173, 1.158, 15.06], [1.53, 1.166, 20.089], [9.272, 5.524, 12.386], [5.576, 9.734, 15.111], [3.91, 8.697, 16.96], [3.991, 1.065, 13.31], [7.057, 1.114, 13.233], [9.313, 3.445, 16.858], [7.677, 10.172, 14.531], [4.994, 8.828, 19.346], [8.705, 1.251, 16.076], [8.594, 0.044, 17.897], [0.282, 7.952, 12.726], [1.983, 8.977, 19.367], [8.037, 9.134, 16.488], [4.534, 2.612, 14.433], [8.722, 7.132, 16.418], [6.372, 5.975, 13.63], [3.017, 8.896, 14.282], [10.251, 3.134, 14.924]]}, "structure_after_r2SCAN": {"cell_angstrom": [10.5, 10.5, 29.0], "elements": "Si O Si O O O O O O Si O O O O Si Si O Si O Si O O O O Si O Si Si O O Si O O Si Si Si O O O Si O Si O O O Si Si Si Si O O O O O O O O O O O Si Si O O Si O O Si O O O O O O O Hf Hf O O Hf O O O Hf O O Hf O Hf O O Hf O Hf O O Hf Hf O O Hf O O Hf O O O O Hf Hf Hf O O O O O Hf O Hf O O O O O O O O Hf Hf O O O Hf Hf Hf O O O O O O Hf Hf O O O O Zr Zr O O O O O O Zr Zr O O Zr O O O Zr Zr Zr O O", "tags": "000101000011010100011110011110011111011001010010000110010001110111100011112121111121212121212111112212112121222211122122222112111221221212221222111111111111111111111111", "positions_angstrom": [[9.522, 5.212, 6.378], [1.116, 10.161, 7.588], [8.882, 2.516, 6.371], [1.492, 0.579, 13.396], [2.77, 6.05, 5.545], [8.198, 3.132, 12.21], [8.828, 3.955, 5.594], [6.67, 3.954, 8.944], [2.35, 8.626, 5.663], [1.227, 9.735, 5.999], [6.037, 4.149, 13.647], [1.365, 5.522, 12.482], [7.623, 1.512, 6.104], [4.192, 8.387, 9.918], [9.323, 7.994, 6.318], [3.376, 4.442, 9.109], [2.025, 3.406, 5.283], [4.542, 7.228, 8.828], [2.175, 1.933, 7.334], [2.868, 9.326, 10.057], [8.292, 0.907, 10.736], [0.818, 1.746, 9.57], [2.563, 2.087, 11.507], [5.944, 7.46, 8.01], [6.15, 8.318, 6.63], [5.28, 9.185, 12.351], [0.195, 6.478, 11.899], [10.512, 8.062, 9.349], [2.957, 0.21, 9.203], [8.635, 5.38, 7.746], [1.447, 2.0, 5.876], [6.99, 9.197, 10.246], [6.083, 2.199, 10.891], [6.686, 8.603, 11.732], [9.352, 4.045, 11.606], [1.411, 2.824, 10.658], [1.71, 0.561, 5.156], [4.248, 3.126, 9.374], [7.798, 9.17, 12.755], [3.375, 7.465, 6.114], [9.518, 6.581, 5.535], [7.389, 1.8, 11.77], [7.717, 8.217, 6.21], [4.256, 5.767, 9.486], [3.365, 7.484, 7.739], [2.111, 4.739, 6.259], [2.764, 0.76, 12.413], [8.258, 4.146, 8.721], [6.875, 0.624, 7.27], [3.033, 4.495, 7.555], [9.944, 7.774, 7.824], [1.51, 10.371, 15.908], [0.234, 3.209, 11.691], [5.924, 9.937, 6.722], [8.842, 2.826, 7.969], [9.615, 9.293, 9.911], [4.935, 7.755, 5.658], [0.576, 4.932, 6.758], [10.242, 9.147, 5.629], [1.56, 8.5, 9.59], [8.243, 10.108, 9.732], [5.77, 2.672, 9.37], [5.98, 1.523, 8.262], [10.426, 6.733, 10.298], [4.783, 8.951, 13.859], [9.062, 4.31, 10.067], [6.63, 6.98, 11.775], [1.67, 0.915, 8.486], [10.326, 1.927, 5.999], [8.086, 10.448, 8.115], [2.021, 4.16, 9.963], [2.718, 9.856, 11.584], [0.781, 4.793, 16.253], [5.325, 6.643, 19.786], [1.809, 4.968, 23.435], [1.116, 8.913, 14.073], [8.814, 6.413, 21.905], [6.865, 0.724, 17.936], [5.245, 5.581, 16.072], [1.94, 10.414, 17.875], [10.392, 6.939, 17.764], [1.592, 6.58, 19.802], [7.057, 2.578, 21.429], [6.928, 2.299, 19.222], [1.802, 2.525, 23.373], [7.95, 7.059, 14.49], [3.558, 3.821, 23.012], [2.492, 6.26, 14.94], [7.059, 3.828, 23.016], [10.698, 1.758, 17.443], [5.312, 10.219, 23.432], [3.716, 2.564, 19.253], [10.556, 7.82, 21.414], [3.741, 7.865, 19.12], [8.907, 1.584, 19.6], [5.163, 7.346, 14.174], [10.373, 8.088, 19.367], [5.188, 10.53, 16.963], [7.062, 10.548, 21.619], [8.815, 10.225, 23.43], [6.558, 5.031, 17.352], [3.562, 5.292, 21.62], [8.495, 9.237, 19.167], [7.039, 7.884, 19.355], [10.558, 10.547, 21.608], [2.104, 3.782, 18.954], [3.557, 2.57, 21.424], [10.651, 7.792, 15.309], [5.312, 1.162, 21.91], [10.562, 9.074, 22.998], [1.81, 1.159, 21.897], [10.551, 2.574, 21.418], [3.104, 3.372, 14.34], [10.567, 9.71, 18.085], [5.373, 3.69, 18.68], [8.81, 2.532, 23.381], [5.312, 6.41, 21.908], [5.408, 1.728, 15.844], [3.563, 9.073, 23.002], [7.072, 7.826, 21.423], [3.566, 7.819, 21.419], [3.564, 10.544, 21.611], [5.306, 4.971, 23.44], [10.12, 4.254, 18.447], [8.8, 6.779, 19.888], [1.811, 7.777, 23.368], [5.243, 1.373, 19.873], [10.785, 2.624, 19.308], [1.34, 5.516, 18.084], [8.822, 7.782, 23.38], [7.061, 5.298, 21.626], [3.172, 6.472, 17.707], [8.81, 1.166, 21.903], [1.811, 6.405, 21.901], [3.88, 7.125, 15.862], [5.305, 2.528, 23.386], [8.288, 5.133, 16.083], [5.317, 7.778, 23.378], [8.811, 4.976, 23.437], [10.561, 5.292, 21.616], [9.86, 10.14, 14.143], [7.067, 9.075, 23.008], [10.557, 3.822, 23.008], [1.813, 10.219, 23.423], [7.744, 3.341, 17.718], [7.248, 6.865, 17.644], [3.636, 1.158, 17.752], [1.61, 4.607, 14.283], [0.312, 1.194, 15.005], [1.859, 1.315, 19.686], [9.375, 5.505, 12.337], [5.709, 9.68, 15.043], [3.605, 9.016, 17.04], [4.143, 0.935, 13.213], [6.972, 1.224, 13.226], [9.52, 3.643, 16.491], [7.86, 10.223, 14.407], [5.431, 9.052, 18.774], [8.833, 1.371, 15.794], [8.882, 0.23, 17.68], [0.407, 7.926, 12.547], [2.108, 9.047, 19.334], [8.254, 9.287, 16.315], [4.949, 2.542, 14.151], [8.943, 7.289, 16.143], [6.602, 6.053, 13.543], [3.221, 8.836, 14.27], [10.54, 3.154, 14.641]]}, "run_times": ["melt and quench of 2 cells with the learned potential PET-MAD, 64 runs (168 atoms): 2,068 to 5,684 s each on 4 vCPUs (AMD EPYC, Intel Xeon).", "r²SCAN relaxation, 127 runs (168 atoms): 86 to 1,013 s each on 16 vCPUs (AMD EPYC, Intel Xeon).", "HSE06 single point, 4 runs (168 atoms): 453 to 601 s each on 16 vCPUs (AMD EPYC)."]}